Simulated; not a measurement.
{"material": "amorphous Hf₀.₅Zr₀.₅O₁.₇₁N₀.₁₉ on Si", "family": "amorphous insulators on silicon, germanium and other cubic channels", "design": {"channel": "Si", "host": "Hf", "guest": "Zr", "share": 0.5, "nitrogen": 0.1}, "what": "one periodic stack of partly crystallised Hf₀.₅Zr₀.₅O₁.₇₁N₀.₁₉ and Si(001), with two interfaces", "formula": "Hf19Zr19N8O80Si88", "method": "A stack is periodic, with two abrupt interfaces on Si(001), and has no native oxide, interlayer, hydrogen or fixed charge. The insulator has just enough extra anions to take the electrons of the faces' cut bonds. The insulator was melted and quenched between the faces by the learned potential PET-MAD, with every mass set to 25 u, under restraints that keep the channel whole, its back bonds free of anions, the anions apart and the film unpolarised. Then r²SCAN relaxed it for up to about eight steps at one k-point, with the channel's inner planes held, and lined up the two sides by the potentials at their atoms. The insulator's edges are medians over 6 cells of the glass alone, which PET-MAD quenched and r²SCAN relaxed. They are from PBE0 with 1/ε∞ of exact exchange, in one snapshot of PET-MAD's zero-point and 300 K vibrations. The channel's edges are HSE06's at r²SCAN's lattice, with the valence edge raised as spin–orbit coupling raises r²SCAN's. The code is our DFT code, but for the channel's lattice and spin–orbit shift and the glass's ε∞, which are VASP's.", "check_against_measurements": {"summary": "This method failed its check, against internal photoemission from one group on 12 channels and photoemission from seven groups on silicon. Between channels, a change in the insulator's conduction edge over the channel's valence edge was 0.68 eV off (root mean square), where 0.5 was allowed and predicting no change gives 0.70. A change of insulator was 0.69 eV off for electrons, against 0.64, and 0.87 for holes, against 0.92. Without silica, both were about twice as far off as predicting no change. Against internal photoemission, the conduction edges of insulators other than silica lay 0.5 eV too low on silicon, on average, and 0.5 eV too high on germanium. Barriers for holes were 0.7 eV too high on average, and Al₂O₃'s and HfO₂'s on silicon 0.9 to 2.3 eV too high. Nine of the alloy channels weren't compared, SiGe among them. The channel's gap, which the barrier for electrons subtracts, is unchecked, as are the density, the permittivity and the bonds.", "properties": {}}, "caveats": ["The potential feels no long-range field, and it sets where the ions near the interface end up, and so the interface's dipole. Melting eight pairs again in r²SCAN moved their mean barriers by up to 0.7 eV, and the standard errors leave that out.", "A stack has a gap if r²SCAN gives it over 0.3 eV at its one k-point. The others are averaged in, and the mean is unsound if they are the majority.", "By our own rule, a cell is partly crystallised if its cations' strongest Bragg peak is over half a perfect crystal's. Glassy ones have 0.15 to 0.4 of it, and some lie between.", "The hybrid's gaps of these glasses can miss those of real films by about 2 eV either way. Silica's is 9.9 eV against a measured 8.9 (Afanas'ev and Stesmans, 2000)."], "against_photoemission": "This very pair wasn't compared. In the check's Al₂Hf₂O₇ on Si, the insulator's conduction edge over the channel's valence edge is 0.76 eV below one group's measured value, and the barrier for holes is 1.77 eV above one group's measured value. In the check's HfO₂ on Si, the insulator's conduction edge over the channel's valence edge is 0.65 eV below the median of 3 series of measurements (whose values span 0.1 eV), and the barrier for holes is 1.12 eV above the median of 6 series of measurements (whose values span 0.6 eV). In the check's Hf₀.₇Si₀.₃O₂ on Si, the insulator's conduction edge over the channel's valence edge is 0.37 eV below the median of 2 series of measurements (whose values span 0.5 eV), and the barrier for holes is 1.20 eV above the median of 2 series of measurements (whose values span 0.6 eV). In the check's Hf₀.₉Si₀.₁O₂ on Si, the insulator's conduction edge over the channel's valence edge is 0.25 eV below one group's measured value, and the barrier for holes is 0.63 eV above one group's measured value. In the check's ZrO₂ on Si, the insulator's conduction edge over the channel's valence edge is 0.57 eV below the median of 3 series of measurements (whose values span 1.0 eV), and the barrier for holes is 0.30 eV above the median of 3 series of measurements (whose values span 0.6 eV). Nitrogen moves the valence edge, and this design may miss by another amount.", "this_stack": {"electron_barrier_ev": 1.191, "hole_barrier_ev": 2.571, "r2scan_gap_at_one_k_point_ev": 1.105}, "mean_of_all_stacks": {"electron_barrier_ev": 0.899, "hole_barrier_ev": 2.864, "percent_with_a_gap": 100.0}, "partly_crystallised": true, "strongest_bragg_peak_of_the_cations": 0.518, "mean_atom_of_the_channel_faces": {"bonds_to_insulator_anions": 2.062, "bonds_to_insulator_cations": 0.0, "bonds_along_the_face": 0.0, "share_with_under_four_bonds": 0.0}, "largest_force_left_ev_angstrom": 0.114, "quench_ps": 14.1, "structure_from_learned_potential": {"lattice_angstrom": [[10.88, 0.0, 0.0], [0.0, 10.88, 0.0], [0.0, 0.0, 29.562]], "sites_fractional": [["Si", 0.009, 0.0338, 0.4687], ["Si", 0.2204, 0.2345, 0.4637], ["Si", 0.0139, 0.5209, 0.4546], ["Si", 0.2116, 0.7345, 0.4608], ["Si", 0.5116, 0.015, 0.461], ["Si", 0.7157, 0.2243, 0.4567], ["Si", 0.5128, 0.5261, 0.4646], ["Si", 0.7255, 0.7282, 0.462], ["Si", 0.1255, 0.3751, 0.4134], ["Si", 0.3656, 0.1248, 0.4174], ["Si", 0.111, 0.8849, 0.4178], ["Si", 0.3682, 0.6306, 0.4177], ["Si", 0.6132, 0.3783, 0.4163], ["Si", 0.8707, 0.1237, 0.4153], ["Si", 0.6209, 0.8727, 0.4158], ["Si", 0.8678, 0.6287, 0.413], ["Si", 0.9974, 0.249, 0.3688], ["Si", 0.246, 0.9978, 0.3698], ["Si", 0.9964, 0.7545, 0.3688], ["Si", 0.2525, 0.5007, 0.3689], ["Si", 0.4928, 0.2491, 0.3697], ["Si", 0.7489, 0.996, 0.369], ["Si", 0.4961, 0.7494, 0.3693], ["Si", 0.7462, 0.4964, 0.3688], ["Si", 0.125, 0.125, 0.322], ["Si", 0.375, 0.375, 0.322], ["Si", 0.125, 0.625, 0.322], ["Si", 0.375, 0.875, 0.322], ["Si", 0.625, 0.125, 0.322], ["Si", 0.875, 0.375, 0.322], ["Si", 0.625, 0.625, 0.322], ["Si", 0.875, 0.875, 0.322], ["Si", 0.0, 0.0, 0.276], ["Si", 0.25, 0.25, 0.276], ["Si", 0.0, 0.5, 0.276], ["Si", 0.25, 0.75, 0.276], ["Si", 0.5, 0.0, 0.276], ["Si", 0.75, 0.25, 0.276], ["Si", 0.5, 0.5, 0.276], ["Si", 0.75, 0.75, 0.276], ["Si", 0.125, 0.375, 0.23], ["Si", 0.375, 0.125, 0.23], ["Si", 0.125, 0.875, 0.23], ["Si", 0.375, 0.625, 0.23], ["Si", 0.625, 0.375, 0.23], ["Si", 0.875, 0.125, 0.23], ["Si", 0.625, 0.875, 0.23], ["Si", 0.875, 0.625, 0.23], ["Si", 0.0, 0.25, 0.184], ["Si", 0.25, 0.0, 0.184], ["Si", 0.0, 0.75, 0.184], ["Si", 0.25, 0.5, 0.184], ["Si", 0.5, 0.25, 0.184], ["Si", 0.75, 0.0, 0.184], ["Si", 0.5, 0.75, 0.184], ["Si", 0.75, 0.5, 0.184], ["Si", 0.125, 0.125, 0.138], ["Si", 0.375, 0.375, 0.138], ["Si", 0.125, 0.625, 0.138], ["Si", 0.375, 0.875, 0.138], ["Si", 0.625, 0.125, 0.138], ["Si", 0.875, 0.375, 0.138], ["Si", 0.625, 0.625, 0.138], ["Si", 0.875, 0.875, 0.138], ["Si", 0.0037, 0.9945, 0.0917], ["Si", 0.2541, 0.2488, 0.0915], ["Si", 0.0011, 0.4983, 0.0903], ["Si", 0.2533, 0.7515, 0.0908], ["Si", 0.5025, 0.9966, 0.0923], ["Si", 0.7571, 0.246, 0.0897], ["Si", 0.506, 0.4956, 0.0925], ["Si", 0.7565, 0.7468, 0.0925], ["Si", 0.1353, 0.3787, 0.0453], ["Si", 0.3859, 0.1252, 0.0458], ["Si", 0.13, 0.8774, 0.0425], ["Si", 0.3842, 0.623, 0.048], ["Si", 0.6338, 0.3762, 0.0441], ["Si", 0.8839, 0.1152, 0.044], ["Si", 0.6331, 0.8731, 0.0489], ["Si", 0.8818, 0.63, 0.0431], ["Si", 0.0288, 0.2323, 0.0027], ["Si", 0.2409, 0.0273, 0.0004], ["Si", 0.0358, 0.7244, 0.9967], ["Si", 0.266, 0.5042, 0.999], ["Si", 0.4892, 0.2699, 0.9998], ["Si", 0.7535, 0.9875, 0.9989], ["Si", 0.5253, 0.7339, 0.0041], ["Si", 0.7353, 0.5261, 0.9988], ["Zr", 0.8863, 0.8402, 0.559], ["O", 0.3701, 0.8208, 0.6014], ["O", 0.7353, 0.4511, 0.7757], ["O", 0.2528, 0.1984, 0.7168], ["Zr", 0.978, 0.5133, 0.5632], ["O", 0.8262, 0.9881, 0.7824], ["O", 0.5395, 0.9607, 0.7605], ["O", 0.2075, 0.7028, 0.6841], ["O", 0.0262, 0.2089, 0.8718], ["O", 0.0255, 0.9932, 0.9338], ["O", 0.8167, 0.8839, 0.967], ["Hf", 0.3245, 0.9175, 0.5489], ["N", 0.3252, 0.5366, 0.6141], ["N", 0.2752, 0.2473, 0.8916], ["Zr", 0.904, 0.884, 0.9069], ["O", 0.0533, 0.4763, 0.898], ["Hf", 0.1014, 0.857, 0.6752], ["O", 0.2739, 0.2905, 0.513], ["Hf", 0.3705, 0.6951, 0.6497], ["O", 0.9504, 0.4643, 0.4996], ["O", 0.2442, 0.7991, 0.5089], ["O", 0.5248, 0.6426, 0.6809], ["O", 0.0591, 0.6928, 0.8489], ["Hf", 0.9079, 0.1031, 0.8268], ["O", 0.791, 0.7846, 0.6185], ["Hf", 0.1604, 0.6247, 0.9114], ["N", 0.1522, 0.2544, 0.6356], ["O", 0.0066, 0.9044, 0.6203], ["O", 0.9486, 0.2777, 0.5758], ["O", 0.5412, 0.4787, 0.8809], ["Zr", 0.8289, 0.6341, 0.655], ["O", 0.5407, 0.677, 0.7717], ["Hf", 0.6413, 0.3706, 0.831], ["O", 0.7814, 0.778, 0.5093], ["O", 0.4633, 0.114, 0.6718], ["Zr", 0.7973, 0.1817, 0.563], ["O", 0.4612, 0.9662, 0.5095], ["O", 0.0212, 0.9555, 0.8427], ["O", 0.9476, 0.9802, 0.5156], ["Zr", 0.4246, 0.6028, 0.8256], ["O", 0.7876, 0.0089, 0.5862], ["O", 0.4919, 0.3827, 0.7019], ["O", 0.7072, 0.2681, 0.6121], ["Hf", 0.848, 0.9763, 0.6514], ["O", 0.1532, 0.4168, 0.5681], ["O", 0.2171, 0.0047, 0.6779], ["Zr", 0.8994, 0.3628, 0.7643], ["O", 0.0231, 0.7449, 0.9411], ["O", 0.7588, 0.2194, 0.7978], ["O", 0.1484, 0.1461, 0.9822], ["Hf", 0.6622, 0.6212, 0.9033], ["O", 0.4684, 0.8074, 0.9616], ["Hf", 0.3779, 0.1336, 0.8357], ["O", 0.1908, 0.4477, 0.7853], ["O", 0.2631, 0.9955, 0.8649], ["Zr", 0.875, 0.8253, 0.7452], ["O", 0.7568, 0.4547, 0.6829], ["Zr", 0.1535, 0.6074, 0.7493], ["Zr", 0.3906, 0.386, 0.9147], ["Hf", 0.5652, 0.2618, 0.6602], ["O", 0.8168, 0.7372, 0.7982], ["O", 0.6217, 0.6253, 0.4752], ["O", 0.9561, 0.7376, 0.6874], ["O", 0.9928, 0.1869, 0.7685], ["Zr", 0.3563, 0.4169, 0.5632], ["O", 0.6923, 0.2032, 0.7036], ["Zr", 0.9052, 0.6087, 0.8287], ["O", 0.9876, 0.3375, 0.7032], ["O", 0.4239, 0.2841, 0.6068], ["O", 0.2901, 0.4944, 0.861], ["O", 0.6705, 0.0751, 0.9668], ["Hf", 0.6371, 0.1293, 0.9039], ["O", 0.2505, 0.4748, 0.7078], ["Hf", 0.1706, 0.8476, 0.8205], ["O", 0.4492, 0.17, 0.7698], ["Zr", 0.8709, 0.3483, 0.646], ["O", 0.5267, 0.2341, 0.8555], ["O", 0.2502, 0.2398, 0.8057], ["O", 0.7812, 0.4894, 0.9475], ["O", 0.2881, 0.984, 0.95], ["O", 0.1389, 0.6147, 0.99], ["O", 0.416, 0.857, 0.6954], ["Hf", 0.1293, 0.2218, 0.5558], ["O", 0.9749, 0.5518, 0.7633], ["Hf", 0.6831, 0.0759, 0.7513], ["O", 0.7651, 0.2651, 0.5062], ["O", 0.9918, 0.6909, 0.5634], ["Hf", 0.1529, 0.0968, 0.9067], ["N", 0.4869, 0.4455, 0.7901], ["O", 0.3773, 0.3694, 0.9906], ["O", 0.9858, 0.9789, 0.7067], ["Hf", 0.156, 0.3607, 0.8462], ["O", 0.7457, 0.2753, 0.8857], ["N", 0.2434, 0.0737, 0.5735], ["Zr", 0.3372, 0.3424, 0.7537], ["O", 0.2738, 0.9654, 0.781], ["O", 0.7656, 0.5042, 0.8617], ["Hf", 0.3994, 0.8726, 0.9053], ["Hf", 0.3711, 0.0253, 0.7297], ["O", 0.8065, 0.722, 0.8884], ["O", 0.1174, 0.6209, 0.473], ["Zr", 0.8942, 0.3726, 0.9049], ["Zr", 0.2981, 0.1419, 0.6342], ["O", 0.5182, 0.72, 0.8748], ["O", 0.9574, 0.3954, 0.8283], ["N", 0.7322, 0.9303, 0.7046], ["N", 0.1024, 0.1501, 0.488], ["O", 0.0748, 0.7949, 0.7608], ["O", 0.6176, 0.117, 0.4729], ["O", 0.2657, 0.7637, 0.8798], ["O", 0.737, 0.6834, 0.7142], ["O", 0.4602, 0.4827, 0.5137], ["O", 0.2776, 0.6883, 0.7923], ["O", 0.9093, 0.1537, 0.6554], ["Zr", 0.5786, 0.8049, 0.7213], ["Zr", 0.1784, 0.4426, 0.6462], ["O", 0.524, 0.251, 0.9456], ["O", 0.6262, 0.6313, 0.9775], ["O", 0.5024, 0.0102, 0.8801], ["O", 0.7935, 0.0313, 0.879], ["N", 0.3004, 0.5324, 0.9434], ["Zr", 0.5994, 0.5218, 0.7332], ["Hf", 0.0651, 0.1609, 0.7026], ["O", 0.0053, 0.5091, 0.6414], ["O", 0.9556, 0.2884, 0.9596], ["O", 0.82, 0.5001, 0.5982]]}, "structure_after_r2scan": {"lattice_angstrom": [[10.88, 0.0, 0.0], [0.0, 10.88, 0.0], [0.0, 0.0, 29.562]], "sites_fractional": [["Si", 0.0002, 0.0419, 0.4703], ["Si", 0.2221, 0.2337, 0.4628], ["Si", 0.0161, 0.5199, 0.4536], ["Si", 0.2105, 0.7356, 0.4596], ["Si", 0.5135, 0.0147, 0.4591], ["Si", 0.7142, 0.2275, 0.4557], ["Si", 0.5149, 0.53, 0.4631], ["Si", 0.7272, 0.7301, 0.46], ["Si", 0.1281, 0.3752, 0.413], ["Si", 0.3655, 0.1234, 0.417], ["Si", 0.1054, 0.8862, 0.4191], ["Si", 0.3687, 0.6334, 0.4174], ["Si", 0.6123, 0.3809, 0.4157], ["Si", 0.8691, 0.1283, 0.4147], ["Si", 0.6225, 0.8736, 0.4145], ["Si", 0.8692, 0.6275, 0.4127], ["Si", 0.999, 0.2499, 0.3682], ["Si", 0.2435, 0.9968, 0.37], ["Si", 0.9964, 0.7544, 0.3685], ["Si", 0.2538, 0.502, 0.3685], ["Si", 0.493, 0.249, 0.3693], ["Si", 0.7501, 0.9977, 0.3683], ["Si", 0.497, 0.7499, 0.3685], ["Si", 0.7466, 0.4967, 0.3683], ["Si", 0.125, 0.125, 0.322], ["Si", 0.375, 0.375, 0.322], ["Si", 0.125, 0.625, 0.322], ["Si", 0.375, 0.875, 0.322], ["Si", 0.625, 0.125, 0.322], ["Si", 0.875, 0.375, 0.322], ["Si", 0.625, 0.625, 0.322], ["Si", 0.875, 0.875, 0.322], ["Si", 0.0, 0.0, 0.276], ["Si", 0.25, 0.25, 0.276], ["Si", 0.0, 0.5, 0.276], ["Si", 0.25, 0.75, 0.276], ["Si", 0.5, 0.0, 0.276], ["Si", 0.75, 0.25, 0.276], ["Si", 0.5, 0.5, 0.276], ["Si", 0.75, 0.75, 0.276], ["Si", 0.125, 0.375, 0.23], ["Si", 0.375, 0.125, 0.23], ["Si", 0.125, 0.875, 0.23], ["Si", 0.375, 0.625, 0.23], ["Si", 0.625, 0.375, 0.23], ["Si", 0.875, 0.125, 0.23], ["Si", 0.625, 0.875, 0.23], ["Si", 0.875, 0.625, 0.23], ["Si", 0.0, 0.25, 0.184], ["Si", 0.25, 0.0, 0.184], ["Si", 0.0, 0.75, 0.184], ["Si", 0.25, 0.5, 0.184], ["Si", 0.5, 0.25, 0.184], ["Si", 0.75, 0.0, 0.184], ["Si", 0.5, 0.75, 0.184], ["Si", 0.75, 0.5, 0.184], ["Si", 0.125, 0.125, 0.138], ["Si", 0.375, 0.375, 0.138], ["Si", 0.125, 0.625, 0.138], ["Si", 0.375, 0.875, 0.138], ["Si", 0.625, 0.125, 0.138], ["Si", 0.875, 0.375, 0.138], ["Si", 0.625, 0.625, 0.138], ["Si", 0.875, 0.875, 0.138], ["Si", 0.0028, 0.9943, 0.0914], ["Si", 0.2537, 0.2487, 0.0914], ["Si", 0.0016, 0.4978, 0.09], ["Si", 0.2536, 0.7501, 0.0909], ["Si", 0.5029, 0.9961, 0.0924], ["Si", 0.7563, 0.2456, 0.0897], ["Si", 0.5056, 0.4953, 0.0924], ["Si", 0.7564, 0.7466, 0.0921], ["Si", 0.1347, 0.378, 0.0443], ["Si", 0.3854, 0.1238, 0.0456], ["Si", 0.1285, 0.8736, 0.0425], ["Si", 0.3823, 0.6208, 0.0475], ["Si", 0.6318, 0.3743, 0.0436], ["Si", 0.8807, 0.114, 0.0435], ["Si", 0.6309, 0.8714, 0.0483], ["Si", 0.8808, 0.6282, 0.0421], ["Si", 0.0269, 0.2295, 0.0029], ["Si", 0.2402, 0.023, 0.0013], ["Si", 0.0352, 0.7214, 0.9955], ["Si", 0.2669, 0.5016, 0.9978], ["Si", 0.4867, 0.2687, 0.9991], ["Si", 0.751, 0.9851, 0.9984], ["Si", 0.524, 0.731, 0.0036], ["Si", 0.7335, 0.5235, 0.9982], ["Zr", 0.879, 0.8363, 0.5604], ["O", 0.3752, 0.8154, 0.5997], ["O", 0.7335, 0.4421, 0.7743], ["O", 0.2525, 0.1884, 0.7165], ["Zr", 0.9791, 0.5093, 0.5619], ["O", 0.8232, 0.981, 0.7811], ["O", 0.5377, 0.949, 0.7594], ["O", 0.2043, 0.6936, 0.6811], ["O", 0.0256, 0.2023, 0.8695], ["O", 0.0172, 0.9951, 0.9302], ["O", 0.8127, 0.8805, 0.9661], ["Hf", 0.3302, 0.9135, 0.5474], ["N", 0.3262, 0.5333, 0.612], ["N", 0.2706, 0.2463, 0.8912], ["Zr", 0.8983, 0.8796, 0.9063], ["O", 0.0491, 0.4718, 0.8966], ["Hf", 0.0983, 0.849, 0.6752], ["O", 0.2766, 0.2882, 0.5124], ["Hf", 0.37, 0.6897, 0.6479], ["O", 0.9533, 0.4607, 0.4984], ["O", 0.2437, 0.8002, 0.5078], ["O", 0.5202, 0.633, 0.6804], ["O", 0.0595, 0.6837, 0.8461], ["Hf", 0.9047, 0.0942, 0.8262], ["O", 0.7849, 0.7658, 0.615], ["Hf", 0.1574, 0.6192, 0.9103], ["N", 0.1561, 0.2501, 0.6343], ["O", 0.9998, 0.8977, 0.6204], ["O", 0.951, 0.2683, 0.5744], ["O", 0.5393, 0.4741, 0.8785], ["Zr", 0.8267, 0.6224, 0.6534], ["O", 0.54, 0.6669, 0.7712], ["Hf", 0.6389, 0.3625, 0.8296], ["O", 0.7855, 0.7866, 0.5061], ["O", 0.464, 0.1058, 0.6707], ["Zr", 0.8087, 0.163, 0.5575], ["O", 0.4656, 0.9623, 0.5078], ["O", 0.0132, 0.9421, 0.8391], ["O", 0.9279, 0.0107, 0.5197], ["Zr", 0.4243, 0.5977, 0.8244], ["O", 0.7788, 0.9977, 0.5891], ["O", 0.4955, 0.3696, 0.7004], ["O", 0.7143, 0.2488, 0.6096], ["Hf", 0.8458, 0.9753, 0.6524], ["O", 0.1552, 0.4132, 0.5675], ["O", 0.216, 0.9956, 0.6767], ["Zr", 0.8988, 0.3556, 0.7627], ["O", 0.0206, 0.7438, 0.94], ["O", 0.7561, 0.211, 0.7963], ["O", 0.1459, 0.1403, 0.9832], ["Hf", 0.6608, 0.6146, 0.9021], ["O", 0.4656, 0.8018, 0.9607], ["Hf", 0.3745, 0.1219, 0.8331], ["O", 0.1894, 0.4403, 0.7836], ["O", 0.2547, 0.9924, 0.8653], ["Zr", 0.8729, 0.8181, 0.7444], ["O", 0.7514, 0.4409, 0.6801], ["Zr", 0.1538, 0.5991, 0.7482], ["Zr", 0.3891, 0.3822, 0.9132], ["Hf", 0.5687, 0.2511, 0.657], ["O", 0.8161, 0.7274, 0.7966], ["O", 0.6235, 0.6288, 0.4753], ["O", 0.9495, 0.7341, 0.6853], ["O", 0.9922, 0.1807, 0.7681], ["Zr", 0.361, 0.4132, 0.5611], ["O", 0.6951, 0.1858, 0.7004], ["Zr", 0.9041, 0.5999, 0.8278], ["O", 0.9849, 0.3284, 0.7017], ["O", 0.4265, 0.2778, 0.6053], ["O", 0.2869, 0.49, 0.8596], ["O", 0.6678, 0.0714, 0.9656], ["Hf", 0.6323, 0.124, 0.9028], ["O", 0.2522, 0.4659, 0.7064], ["Hf", 0.1668, 0.842, 0.8197], ["O", 0.4519, 0.1588, 0.7684], ["Zr", 0.8687, 0.3368, 0.643], ["O", 0.5227, 0.2268, 0.8537], ["O", 0.2542, 0.2365, 0.8048], ["O", 0.7779, 0.483, 0.9469], ["O", 0.2857, 0.9801, 0.9505], ["O", 0.1383, 0.6121, 0.9872], ["O", 0.4136, 0.8483, 0.6948], ["Hf", 0.1319, 0.2181, 0.555], ["O", 0.9744, 0.5449, 0.7612], ["Hf", 0.6794, 0.0668, 0.7506], ["O", 0.7661, 0.2642, 0.5055], ["O", 0.9875, 0.6875, 0.561], ["Hf", 0.1532, 0.0976, 0.9085], ["N", 0.4852, 0.4368, 0.7885], ["O", 0.3751, 0.368, 0.9888], ["O", 0.9851, 0.9731, 0.7071], ["Hf", 0.1547, 0.3548, 0.8447], ["O", 0.7437, 0.2678, 0.8844], ["N", 0.245, 0.0677, 0.5724], ["Zr", 0.3389, 0.3353, 0.752], ["O", 0.2792, 0.963, 0.7828], ["O", 0.763, 0.4974, 0.8606], ["Hf", 0.3945, 0.868, 0.9052], ["Hf", 0.3715, 0.0157, 0.7282], ["O", 0.8048, 0.7146, 0.887], ["O", 0.1192, 0.62, 0.4721], ["Zr", 0.892, 0.3658, 0.9039], ["Zr", 0.2986, 0.1342, 0.6334], ["O", 0.515, 0.7138, 0.8737], ["O", 0.9549, 0.3905, 0.8267], ["N", 0.7305, 0.9185, 0.7045], ["N", 0.1039, 0.1509, 0.4871], ["O", 0.0783, 0.7902, 0.7575], ["O", 0.6172, 0.1187, 0.4714], ["O", 0.2619, 0.76, 0.8789], ["O", 0.7334, 0.6704, 0.7125], ["O", 0.4623, 0.4822, 0.5118], ["O", 0.2769, 0.6817, 0.791], ["O", 0.9173, 0.1461, 0.6544], ["Zr", 0.5768, 0.7933, 0.7207], ["Zr", 0.18, 0.4391, 0.6442], ["O", 0.5213, 0.2477, 0.9448], ["O", 0.6259, 0.6289, 0.977], ["O", 0.4976, 0.0035, 0.8791], ["O", 0.7875, 0.0245, 0.8773], ["N", 0.2986, 0.5288, 0.9419], ["Zr", 0.5986, 0.511, 0.7311], ["Hf", 0.0648, 0.154, 0.703], ["O", 0.0045, 0.5016, 0.6401], ["O", 0.9584, 0.2817, 0.9579], ["O", 0.8209, 0.4903, 0.5966]]}, "definitions": "The barrier for holes is the channel's valence edge less the insulator's, and that for electrons is the insulator's conduction edge less the channel's. By our own rule, the glass's valence edge passes over one filled level for every 20 anions, which in oxides usually puts it 0.2 to 0.7 eV under the highest, and with nitrogen can put it further. Its conduction edge passes over up to as many empty levels that are spread over fewer than ten atoms.", "run_times": ["r²SCAN and HSE06 on the channel's crystal in our DFT code (8 atoms): 26 s on 16 vCPUs (Intel Xeon).", "melt, quench and vibrations of the glass with PET-MAD, 6 runs (99 atoms): 913 to 2,389 s each on 4 vCPUs (AMD EPYC, Intel Xeon).", "r²SCAN relaxation of the glass in our DFT code, 6 runs (99 atoms): 178 to 610 s each on 16 vCPUs (Intel Xeon).", "levels of the glass in our DFT code, once with HSE06 and twice with dielectric-dependent PBE0, 6 runs (99 atoms): 324 to 1,142 s each on 16 vCPUs (AMD EPYC, Intel Xeon).", "melt and quench of the insulator on the channel with PET-MAD, 10 runs (214 atoms): 568 to 1,308 s each on 16 vCPUs (AMD EPYC, Intel Xeon).", "r²SCAN relaxation of the stack in our DFT code, 10 runs (214 atoms): 130 to 380 s each on 16 vCPUs (AMD EPYC, Intel Xeon)."]}